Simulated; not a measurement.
{"formula": "RhPtZnGa", "space_group": "F-43m", "property": "relaxed structure and formation energy", "method": {"name": "r²SCAN", "program": "our DFT code", "known_error": "On alloys and other crystals with few anions or none in our tests, it missed measured formation enthalpies by 0.05 eV per atom and volumes by 1.5% on average. Its competing phases and elements may have used any of our builds. Put on one zero, their energies agreed within 0.13 meV per atom in nine of ten, but about one magnetic run in fifty ended in another state."}, "notes": ["A learned potential took the relaxation's first steps, and DFT finished it. No distortion of lower symmetry was looked for, except any that an order of spins or orbitals brings, so the crystal may be unstable against one.", "The values with spin–orbit coupling rest on a further run, with no atom moved. All the others leave it out. In our tests on six compounds, our DFT code and VASP differed by 0.01 eV per atom on average in the coupling's effect on the formation energy.", "The hull is built from a list of measured and predicted phases of these elements, in the same method. Most of those were relaxed by a learned potential and then loosely by DFT, which in a few left the potential's cell as it was.", "In our tests the cohesive energies of 22 transition metals missed by 0.4 eV per atom on average, and a compound carries its elements' errors in proportion.", "The states at the Fermi level are averaged over about 0.1 eV.", "The formation energy is relative to fcc Rh, fcc Pt, hcp Zn and α-Ga.", "Our list of phases has no other structure of this formula, so none was compared."], "values": {"formation_energy_eV_per_atom": -0.638, "energy_above_hull_meV_per_atom": 53, "cohesive_energy_eV_per_atom": 4.5, "band_gap_eV": 0.0, "states_at_fermi_level_per_eV_per_atom": 0.61, "unenhanced_sommerfeld_coefficient_mJ_per_K2_per_mol_of_atoms": 1.44, "density_g_per_cm3": 13.0, "volume_Å3_per_atom": 13.83, "magnetic_order": "none", "formation_energy_with_spin_orbit_eV_per_atom": -0.621, "band_gap_with_spin_orbit_eV": 0.0, "states_at_fermi_level_with_spin_orbit_per_eV_per_atom": 0.6, "dimensions_of_bonding": 3, "is_polar": false, "nearest_neighbours_Å": {"Pt–Ga": 2.62, "Pt–Zn": 2.62, "Rh–Zn": 2.62}, "neighbours": {"Rh": "4 Zn at 2.62 Å, 4 Ga at 2.62 Å and 6 Pt at 3.02 Å", "Pt": "4 Zn at 2.62 Å, 4 Ga at 2.62 Å and 6 Rh at 3.02 Å", "Zn": "4 Rh at 2.62 Å, 4 Pt at 2.62 Å and 6 Ga at 3.02 Å", "Ga": "4 Pt at 2.62 Å, 4 Rh at 2.62 Å and 6 Zn at 3.02 Å"}, "lowest_mixture_of_other_formulas": [{"formula": "Rh4ZnGa3", "space_group": "R-3m", "share_of_atoms": 0.5, "formation_energy_eV_per_atom": -0.732, "structure_is_by_analogy": true}, {"formula": "PtZn", "space_group": "P4/mmm", "share_of_atoms": 0.375, "formation_energy_eV_per_atom": -0.632, "structure_is_from": "the Materials Project"}, {"formula": "PtGa", "space_group": "P6_3/mmc", "share_of_atoms": 0.125, "formation_energy_eV_per_atom": -0.708, "structure_is_from": "Alexandria"}], "energy_above_that_mixture_meV_per_atom": 53}, "structure": {"cell": {"a": 6.049}, "sites": [["Rh", "4a", 0, 0, 0], ["Pt", "4b", 0.5, 0.5, 0.5], ["Zn", "4c", 0.25, 0.25, 0.25], ["Ga", "4d", 0.75, 0.75, 0.75]], "relaxed_in": "r²SCAN", "before_relaxation": {"source": "a calculated one from the Alexandria database", "space_group": "F-43m", "cell": {"a": 6.116}, "sites": [["Rh", "4a", 0, 0, 0], ["Pt", "4b", 0.5, 0.5, 0.5], ["Zn", "4c", 0.25, 0.25, 0.25], ["Ga", "4d", 0.75, 0.75, 0.75]]}}, "notes_on_the_results": {"notes": ["No lower state came from starting with parallel or opposed spins."]}, "run_times": {"relaxation_and_ground_state": ["The learned potential PET-MAD, first guess at the structure, which DFT may not use (4 atoms): 9 s on 4 vCPUs (Intel Xeon).", "Our DFT code, r²SCAN single point, 7 runs: from 6 s (4 atoms, 6×6×6 k-mesh, spin-polarised) to 17 s (8 atoms, 256 k-points, spin-polarised, light settings) on 4 vCPUs (Intel Xeon), summing to 69 s.", "Our DFT code, r²SCAN relaxation, 2 runs (4 atoms, 4 steps): 9 s (9×9×9 k-mesh) and 21 s (16×16×16 k-mesh) on 4 vCPUs (Intel Xeon).", "Our DFT code, r²SCAN single point with band energies (4 atoms, 9×9×9 k-mesh, bands at 132 k-points): 8 s on 4 vCPUs (Intel Xeon).", "Our DFT code, r²SCAN single point with density of states (4 atoms, 14×14×14 k-mesh): 15 s on 4 vCPUs (Intel Xeon).", "Our DFT code, r²SCAN+SOC single point with density of states (4 atoms, 14×14×14 k-mesh): 8 s on 16 vCPUs (AMD EPYC).", "Together these used 11 vCPU-minutes."]}}